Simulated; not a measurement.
{"formula": "Ra2AlH7", "space_group": "C2/c", "property": "electric field gradients and quadrupole couplings", "method": {"name": "r²SCAN", "program": "dft", "known_error": "In our tests on 74 crystals, 83 quadrupole couplings of various elements lay typically 10% from the measured ones, and within 25% four times in five, though small ones can be far off."}, "notes": ["The gradients are for atoms at rest. Vzz is the tensor's principal value of largest size. A coupling is the size of eQVzz/h, for the isotope's tabulated quadrupole moment Q (Stone, IAEA, INDC(NDS)-0833, 2021). A site's number counts its element's sites in the structure's order.", "We haven't compared a gradient at Ra1 and Ra2 with measurement, so the known error doesn't cover it.", "Our tests had no ²H.", "The values leave out spin–orbit coupling.", "The remaining notes are on the crystal's structure and ground state.", "Nearly all the compounds of Ra from which the hull is built are copies of like elements' compounds, so a missing competing phase is likelier than usual.", "The gap in r²SCAN is typically 20 to 30% too narrow, by our tests."], "caution": "Some of these results are doubtful; see the notes after them.", "values": {"sites": {"Ra1": {"Vzz_1e21_V_per_m2": 11.1, "asymmetry": 0.81}, "Ra2": {"Vzz_1e21_V_per_m2": 14.5, "asymmetry": 0.37}, "Al": {"Vzz_1e21_V_per_m2": 0.52, "asymmetry": 0.33, "Vzz_axis": "towards a neighbouring H", "isotope": "27Al", "quadrupole_coupling_size_MHz": 1.85, "highest_NQR_line_MHz": 0.544}, "H1": {"Vzz_1e21_V_per_m2": -0.038, "asymmetry": 0.93, "isotope": "2H", "quadrupole_coupling_size_MHz": 0.0027, "highest_NQR_line_MHz": 0.0026}, "H2": {"Vzz_1e21_V_per_m2": 0.49, "asymmetry": 0.24, "isotope": "2H", "quadrupole_coupling_size_MHz": 0.034, "highest_NQR_line_MHz": 0.028}, "H3": {"Vzz_1e21_V_per_m2": 0.51, "asymmetry": 0.07, "isotope": "2H", "quadrupole_coupling_size_MHz": 0.035, "highest_NQR_line_MHz": 0.027}, "H4": {"Vzz_1e21_V_per_m2": 0.44, "asymmetry": 0.29, "isotope": "2H", "quadrupole_coupling_size_MHz": 0.031, "highest_NQR_line_MHz": 0.025}, "H5": {"Vzz_1e21_V_per_m2": 0.52, "asymmetry": 0.13, "isotope": "2H", "quadrupole_coupling_size_MHz": 0.036, "highest_NQR_line_MHz": 0.028}, "H6": {"Vzz_1e21_V_per_m2": 0.51, "asymmetry": 0.08, "isotope": "2H", "quadrupole_coupling_size_MHz": 0.035, "highest_NQR_line_MHz": 0.027}, "H7": {"Vzz_1e21_V_per_m2": 0.53, "asymmetry": 0.13, "isotope": "2H", "quadrupole_coupling_size_MHz": 0.037, "highest_NQR_line_MHz": 0.029}}}, "structure": {"cell": {"a": 14.609, "b": 10.502, "c": 8.81, "beta": 114.7}, "sites": [["Ra", "8f", 0.0937, 0.1633, 0.0187], ["Ra", "8f", 0.1448, 0.4247, 0.4779], ["Al", "8f", 0.1763, 0.1438, 0.7025], ["H", "8f", 0.0566, 0.3961, 0.125], ["H", "8f", 0.085, 0.0456, 0.7199], ["H", "8f", 0.1045, 0.1478, 0.4855], ["H", "8f", 0.1044, 0.2759, 0.7212], ["H", "8f", 0.2364, 0.2565, 0.324], ["H", "8f", 0.2408, 0.0079, 0.6882], ["H", "8f", 0.2472, 0.1451, 0.9171]], "relaxed_in": "r²SCAN", "starting_structure": "a guess, made by putting other elements into another crystal's structure, with its cell estimated from like compounds, by learned potentials and a fit to DFT's volumes"}, "ground_state": {"method": "r²SCAN", "program": "dft", "energy_above_hull_meV_per_atom": 0, "magnetic_order": "none"}, "notes_on_the_results": {"notes": ["By Löwdin's projections, Al's p orbital along the axis of Vzz holds 0.65 electrons, and the two across it 0.67 each on average. These counts move charge from anions to cations, so they compare only between sites with like neighbours, and to about 0.03 electron. In our tests an imbalance of under 0.2 electron followed the gradient poorly.", "Where the asymmetry is near 1, Vzz's sign and axis say little."]}, "run_times": {"this_property": ["r²SCAN single point with electric field gradients (40 atoms, 75 k-points): 26 s on 16 vCPUs (Intel Xeon).", "r²SCAN single point (40 atoms, 75 k-points): 11 s on 16 vCPUs (AMD EPYC).", "Together these used 9.9 vCPU-minutes."]}}